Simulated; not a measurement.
{"formula": "Ca3Al2As4", "space_group": "C2/c", "property": "point defect", "of": {"defect": "interstitial As"}, "method": {"name": "r²SCAN supercell at one k-point, searched from several starting structures in PBEsol, corrected for its size, and set against HSE06's band edges", "program": "VASP 6.6.1, with our DFT code for the band edges and the permittivity, and pydefect 0.10.1 for the correction", "known_error": "This sort of defect wasn't checked systematically, but donors' levels deeper than 0.1 eV were 0.4 eV from measured ones on average, and anion vacancies' 0.6 eV; formation energies were 0.5 eV off for Schottky and Frenkel pairs, nearly all in halides, and a like calculation of neutral oxygen vacancies was 0.8 eV off."}, "notes": ["Charges from +1 to −3 were calculated, in a supercell of 54 atoms whose images lie 10.1 Å apart. There, at one mean-value k-point, away from Γ, VASP relaxed 16 defect structures with PBEsol, and then, with r²SCAN, the best at each charge that the defect held. A relaxation stops, often at its first step in the second functional, once it is predicted to gain under 4 meV more in the first or 8 meV in the second, and that gain is counted. One that runs out of steps may have up to 50 meV left. The size correction (after Kumagai and Oba) uses a static permittivity of 14 to 24 by axis.", "The remaining notes are on the crystal's structure and ground state.", "The gap in r²SCAN is typically 20 to 30% too narrow, by our tests."], "caution": "Some of these results are doubtful; see the notes after them.", "structure": {"cell": {"a": 12.982, "b": 10.108, "c": 6.636, "beta": 90.79}, "sites": [["Ca", "4e", 0, 0.0988, 0.25], ["Ca", "8f", 0.1214, 0.372, 0.9758], ["Al", "8f", 0.2038, 0.1241, 0.5891], ["As", "8f", 0.1115, 0.3294, 0.4763], ["As", "8f", 0.1544, 0.088, 0.9381]], "relaxed_in": "r²SCAN", "starting_structure": "a calculated one from the Materials Project"}, "values": {"host_band_gap_eV": 1.73, "stable_charges": [1, 0, -1], "transition_levels": [{"charges": "+1/0", "above_valence_band_eV": 0.26, "below_conduction_band_eV": 1.47}, {"charges": "0/-1", "above_valence_band_eV": 0.43, "below_conduction_band_eV": 1.3}], "formation_energy_with_fermi_level_at_valence_band_top_eV": {"+1": 1.16, "0": 1.43, "-1": 1.85}, "formation_energy_with_fermi_level_in_mid_gap_eV": 0.99, "growth_for_these_energies": {"favours_the_defect": "most", "chemical_potentials_from_elements_at_0_K_eV": {"As": -0.04}, "in_equilibrium_with": ["solid AlAs from the Materials Project", "solid CaAs₃ from the Materials Project"]}, "opposite_growth": {"chemical_potentials_from_elements_at_0_K_eV": {"As": -1.46}, "in_equilibrium_with": ["elemental Al", "solid Ca₃AlAs₃ from the Materials Project"], "adds_to_formation_energy_eV": 1.42}, "unpaired_electrons": {"+1": 0, "0": 1, "-1": 0}, "capture_of_a_carrier": {"charge_before": 0, "captures": "electron", "zero_phonon_line_eV": 1.3, "relaxation_energy_eV": 0.36, "mean_phonon_energy_meV": 27, "huang_rhys_factor": 13.3, "classical_barrier_to_nonradiative_capture_eV": 0.62, "emission_peak_if_radiative_eV": 0.94, "emission_width_at_300_K_eV": 0.33}}, "ground_state": {"method": "r²SCAN", "program": "our DFT code", "energy_above_hull_meV_per_atom": 0, "magnetic_order": "none"}, "notes_on_the_results": {"notes": ["Aligned by the mean electrostatic potential, HSE06's valence-band top lies 0.18 eV below r²SCAN's, and its conduction-band bottom 0.11 eV above r²SCAN's, whose gap is 1.44 eV with the supercell's settings. Unless it is said below, a deep level stays put while those edges move, so its depth changes by that edge's shift.", "At a charge of −1, it has 2 As at 2.66 Å and 5 Ca at 2.78 to 3.08 Å. At a charge of 0, with one unpaired electron and 69% of the atoms' spin on three As, it has 2 As at 2.56 to 2.59 Å and 5 Ca at 2.83 to 3.06 Å. At a charge of +1, it has 2 As at 2.47 to 2.52 Å and 1 Ca at 2.79 Å, and one Ca atom has moved 0.7 Å away from it.", "From its element at 0 K, whatever else that would form, it costs 0.04 eV less.", "At a charge of 0 the defect can capture an electron from the conduction-band bottom, which frees 1.30 eV. The atoms then move, by 2.5 amu^½ Å in mass-weighted distance, and give 0.36 eV to phonons, so the emission peaks at 0.94 eV. Of that relaxation, 0.08 eV is the correction for the cell's size, mostly for the ions' polarisation beyond it. The motion and its forces are only those within the cell. By the forces that set off that motion, the phonons' mean energy is 27 meV, and so the Huang–Rhys factor is 13. That makes the band 0.23 eV wide at half its height in the cold, and 0.33 eV at 300 K. The two states' parabolas cross 0.62 eV up, which is the classical barrier to capture without light. Any error in HSE06's gap passes into these energies. Stiff modes rule the phonons' mean energy, so the Huang–Rhys factor is a lower bound. In our tests in GaN, this method's emission peaks were 0.15 to 0.9 eV too low.", "With the Fermi level at the valence-band top, the formation energy is 6.63 eV at a charge of −3. By these runs that charge is never stable, and in a larger cell the defect may not keep it.", "The charge 0 is stable by only 0.08 eV, which is within this method's error, so it may not be stable at all. Each charge's spin was chosen in PBEsol, at a k-point that splits degenerate levels, so a higher one may be the true one. Only its likeliest places were calculated, so a lower one may have been missed. Only the nearest neighbours are listed, so longer bonds may be left out.", "Another form of this crystal is 4 meV per atom lower, so this one may be unstable to a distortion that this supercell can't hold."]}, "run_times": {"this_property": ["Our DFT code, r²SCAN single point (18 atoms, 24 k-points): 9 s on 4 vCPUs (AMD EPYC).", "Our DFT code, HSE06 single point with band energies (18 atoms, 36 k-points, bands at 1 k-point): 2.3 min on 32 vCPUs (AMD EPYC).", "Our DFT code, r²SCAN single point with band energies (18 atoms, 50 k-points, bands at 4 k-points): 15 s on 4 vCPUs (AMD EPYC).", "Our DFT code, r²SCAN DFPT Γ-point phonons, permittivity and Born charges with their ground state (18 atoms, 54 k-points, further k-points of its own for the field's response): 3.0 min on 16 vCPUs (AMD EPYC).", "pydefect, finite-size charge corrections, 20 runs: 2 to 3 s each on 4 vCPUs (Intel Xeon), summing to 41 s.", "Its runs, timed or not, include those on the perfect crystal, and any on an element, but not those behind its hull of competing phases."]}}